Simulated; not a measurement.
{"formula": "Ba3Ga2Sb4", "space_group": "C2/m", "property": "Seebeck coefficient against doping and temperature", "of": {"carriers": "holes"}, "method": {"name": "Boltzmann equation at a constant relaxation time, on r²SCAN's bands with spin–orbit coupling and without rVV10", "program": "The DFT code and BoltzTraP2 26.3.1", "known_error": "In our tests on six undoped semimetals at 300 K, it had the wrong sign in four, and missed the measured coefficients by 9 to 177 μV/K. In later tests with the DFT code on ScAs and WSi₂, whose bands overlap by over 1 eV, it had the right signs, and missed their small coefficients by up to 7 μV/K. Our only test on a doped crystal whose bands overlap by over 0.1 eV in r²SCAN was Cu₃SbSe₄, which is really a semiconductor, and there it missed measured coefficients by up to 340 μV/K. Our checks add no k-points between the lines that a note describes, so a value can occasionally be off by several times what they show, above all where many bands cross near an edge, as in a supercell."}, "notes": ["Each mass is that of one parabolic band with as many holes and the same conductivity or Seebeck coefficient. Those are of the holes alone, and count the undoped crystal's own among them.", "The values without an axis are for grains of all orientations side by side. In so low a symmetry the axes are the conductivity's principal ones, which are found anew at each doping and temperature.", "While one sign of carrier conducts, the coefficient depends on how the relaxation time changes with energy, and not on its length. The second set of values has scattering in proportion to the density of states, which in doped crystals missed measurements by more, nearly always falling short, and sometimes had the wrong sign. Among undoped semimetals it had the measured sign in CoSi, NbP, NbAs, TaAs and ScAs, but on r²SCAN's bands not in Fe₂VAl.", "Doping only moves the Fermi level in the static crystal's bands, which is crude at 10²¹ per cm³. Phonon drag and polarons are left out, and whether the crystal can be so doped or so heated isn't calculated."], "caution": "Some of these results are doubtful; see the notes after them.", "structure": {"cell": {"a": 17.307, "b": 4.67, "c": 8.13, "beta": 109.77}, "sites": [["Ba", "2a", 0, 0, 0], ["Ba", "4i", 0.1347, 0, 0.5574], ["Ga", "4i", 0.333, 0, 0.0226], ["Sb", "4i", 0.2137, 0, 0.1832], ["Sb", "4i", 0.4773, 0, 0.2921]], "relaxed_in": "r²SCAN+rVV10", "starting_structure": "a calculated one from the Open Quantum Materials Database"}, "values": {"net_doping_per_cm3": [1e+18, 1e+19, 1e+20, 1e+21], "seebeck_coefficient_microvolt_per_K": {"300 K": [-7, -6, 0, 37], "600 K": [0, 1, 8, 48], "900 K": [2, 3, 8, 41]}, "seebeck_coefficient_with_scattering_by_density_of_states_microvolt_per_K": {"300 K": [-11, -11, -12, -13], "600 K": [-36, -36, -36, -37], "900 K": [-52, -52, -52, -51]}, "seebeck_coefficient_by_axis_microvolt_per_K": {"best conducting": {"300 K": [-21, -21, -11, 39], "600 K": [-23, -22, -13, 45], "900 K": [-28, -27, -21, 28]}, "second": {"300 K": [18, 18, 21, 40], "600 K": [42, 43, 47, 58], "900 K": [57, 57, 60, 64]}, "third": {"300 K": [-4, -4, -4, 25], "600 K": [8, 8, 9, 30], "900 K": [23, 23, 23, 31]}}, "conductivity_over_relaxation_time_1e18_per_ohm_m_s": {"300 K": [26, 26, 26, 41], "600 K": [29, 29, 29, 40], "900 K": [32, 32, 32, 39]}, "conductivity_over_relaxation_time_by_axis_1e18_per_ohm_m_s": {"best conducting": {"300 K": [42, 41, 39, 61], "600 K": [49, 49, 47, 59], "900 K": [57, 57, 56, 60]}, "second": {"300 K": [24, 24, 25, 46], "600 K": [25, 25, 26, 44], "900 K": [26, 26, 27, 41]}, "third": {"300 K": [14, 14, 13, 15], "600 K": [14, 14, 14, 16], "900 K": [14, 14, 14, 16]}}, "undoped_seebeck_coefficient_microvolt_per_K": {"300 K": -7, "600 K": 0, "900 K": 2}, "undoped_seebeck_coefficient_with_scattering_by_density_of_states_microvolt_per_K": {"300 K": -11, "600 K": -36, "900 K": -52}, "undoped_seebeck_coefficient_by_axis_microvolt_per_K": {"best conducting": {"300 K": -22, "600 K": -23, "900 K": -28}, "second": {"300 K": 18, "600 K": 42, "900 K": 57}, "third": {"300 K": -4, "600 K": 8, "900 K": 23}}, "undoped_conductivity_over_relaxation_time_1e18_per_ohm_m_s": {"300 K": 26, "600 K": 29, "900 K": 32}, "undoped_conductivity_over_relaxation_time_by_axis_1e18_per_ohm_m_s": {"best conducting": {"300 K": 42, "600 K": 49, "900 K": 57}, "second": {"300 K": 24, "600 K": 25, "900 K": 26}, "third": {"300 K": 14, "600 K": 14, "900 K": 14}}, "undoped_carriers_of_each_sign_per_cm3": {"300 K": 1.8e+20, "600 K": 2.4e+20, "900 K": 3.2e+20}, "fermi_level_below_the_valence_band_top_eV": {"300 K": [0.24, 0.24, 0.27, 0.4], "600 K": [0.23, 0.23, 0.25, 0.38], "900 K": [0.21, 0.21, 0.23, 0.36]}, "conductivity_mass_in_electron_masses": {"300 K": [0.35, 0.35, 0.38, 0.71], "600 K": [0.44, 0.44, 0.48, 0.8], "900 K": [0.59, 0.59, 0.62, 0.93]}, "seebeck_mass_in_electron_masses": {"300 K": [0.48, 0.49, 0.55, 1.5], "600 K": [0.66, 0.67, 0.73, 1.2], "900 K": [0.79, 0.8, 0.83, 1.0]}, "highest_power_factor_over_relaxation_time_1e10_W_per_m_K2_s": {"300 K": 5.7, "600 K": 9.0, "900 K": 6.5}, "doping_at_that_power_factor_per_cm3": {"300 K": 1e+21, "600 K": 1e+21, "900 K": 1e+21}, "seebeck_coefficient_at_that_power_factor_microvolt_per_K": {"300 K": 37, "600 K": 48, "900 K": 41}, "overlap_of_these_bands_eV": 0.45}, "ground_state": {"method": "r²SCAN+rVV10", "program": "dft", "energy_above_hull_meV_per_atom": 51, "magnetic_order": "none"}, "notes_on_the_results": {"notes": ["The undoped crystal's own electrons and holes change the coefficient by 10 μV/K or more up to 10²⁰ per cm³ at 300 K, up to 10²¹ at 600 K and up to 10²¹ at 900 K, and the second set's often at heavier doping and lower temperature too. Those values, of which some even have their sign reversed, hang on the overlap, and on giving electrons and holes the same relaxation time. r²SCAN can close a real gap. HSE06 gives these bands no gap.", "The bands have an overlap of 0.45 eV, against an overlap of 0.51 eV without spin–orbit coupling. A narrow gap or an overlap can change much with the method, and these results with it.", "Within 0.3 eV of their top, the valence bands have maxima at a point near k = (0.99, 0.15, 0) (2 valleys). Here k is in the reciprocal axes of the conventional cell. Valleys with a barrier of under 15 meV between them count as one. Where two bands cross, the interpolation can make the crossing look like a valley.", "The sums count the calculated bands' states within 1.2 eV of the band edges, with BoltzTraP2's limit on the Fermi function's argument (fd._FD_XMAX) set to 60. For the second set, our script finds the mean squared velocity at each energy in bins of 0.005 meV, on up to eight randomly shifted k-meshes.", "BoltzTraP2 interpolated the bands from 3,254 k-points that symmetry leaves distinct, and misses further points near the edges by about 1 meV. The crystal's lattice planes lie up to 8.1 Å apart, so each k-point near a band edge was put on a line of 12 across the zone, at right angles to those planes. As a check, the sums were repeated with lines of half as many, and with a Fourier series that is smoother from one line to the next, and on a coarser mesh of the interpolated bands, each time with other random shifts. That changes the given tables of Seebeck coefficients and conductivities by 3% or less, with a coefficient's size taken as at least 86 μV/K and at most 500.", "If the real crystal has a gap, even HSE06 may leave it too narrow or closed, since the structure was relaxed without one, which can move the bonds that set it.", "The undoped values hang on the overlap, and the coefficient above all on the assumption that electrons and holes have the same relaxation time. At 900 K the two sets disagree even in its sign, so the bands alone don't settle it.", "The highest power factor is sought among the dopings of 10¹⁷ to 10²¹ per cm³ that give the coefficient the carriers' own sign, and leave the Fermi level within 0.5 eV of the overlap. At 300, 600 and 900 K it is still rising at one of those limits. At 300, 600 and 900 K its coefficient is under 100 μV/K in size, so the carriers' own conduction of heat would leave a poor thermoelectric."]}, "run_times": {"this_property": ["r²SCAN single point (9 atoms, 36 k-points): 15 s on 4 vCPUs (Intel Xeon).", "r²SCAN single point (9 atoms, 324 k-points): 7 s on 16 vCPUs (AMD EPYC).", "r²SCAN single point with band energies, 3 runs (9 atoms, 160 k-points): from 12 s (bands at 25 k-points) to 19 s (bands at 204 k-points) on 16 vCPUs (Intel Xeon), summing to 44 s.", "r²SCAN+SOC single point with band energies, 4 runs (9 atoms, 160 k-points): from 21 s (bands at 40 k-points) to 56 s (bands at 258 k-points) on 16 vCPUs (AMD EPYC), summing to 3.1 min.", "r²SCAN+SOC single point with band energies, 11 runs (9 atoms, 160 k-points): from 2.2 min to 5.8 min (both of those: bands at 228 k-points) on 16 vCPUs (Intel Xeon), summing to 38 min.", "BoltzTraP2, band interpolation and Boltzmann transport, 3 runs (9 atoms, 9 bands): from 1.9 min (2,449 irreducible k-points) to 3.3 min (3,254 irreducible k-points) on 16 vCPUs (AMD EPYC), summing to 8.4 min.", "BoltzTraP2, band interpolation and Boltzmann transport (9 atoms, 9 bands, 3,254 irreducible k-points): 75 s on 4 vCPUs (Intel Xeon).", "BoltzTraP2, band interpolation and search for valleys (9 atoms, 9 bands, 754 irreducible k-points): 19 s on 4 vCPUs (Intel Xeon).", "Together these used 13 vCPU-hours."]}}